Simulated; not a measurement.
{"formula": "C8H6N2O", "space_group": "P2_1/c", "property": "band gap", "method": {"name": "HSE06, without phonons or spin–orbit coupling, but for the values that name the coupling", "program": "dft", "known_error": ""}, "notes": ["HSE06's band edges were sought on its k-mesh, at points where the ground state's bands lie at or near their edges, and where its own levels pointed to a narrower gap. So a place that symmetry doesn't fix is usually taken from those bands, and is only rough.", "Coordinates of k are in the reciprocal axes of the conventional cell."], "structure": {"cell": {"a": 3.816, "b": 12.139, "c": 13.722, "beta": 88.42}, "sites": [["C", "4e", -0.0138, 0.1529, 0.4108], ["C", "4e", 0.0207, 0.5095, 0.2113], ["C", "4e", 0.071, 0.0457, 0.38], ["C", "4e", 0.1895, 0.7236, 0.1499], ["C", "4e", 0.1984, 0.5801, 0.2732], ["C", "4e", 0.2832, 0.6879, 0.2429], ["C", "4e", 0.3065, 0.5436, 0.3685], ["C", "4e", 0.4661, 0.7438, 0.8093], ["H", "4e", 0.044, 0.5725, 0.7631], ["H", "4e", 0.0649, 0.1812, 0.4819], ["H", "4e", 0.2142, -0.0085, 0.4275], ["H", "4e", 0.2542, 0.6934, 0.6267], ["H", "4e", 0.4324, 0.0972, 0.0107], ["H", "4e", 0.4584, 0.1607, 0.7114], ["O", "4e", 0.2576, 0.0512, 0.9007], ["N", "4e", 0.4418, 0.225, 0.1047], ["N", "4e", 0.475, 0.6211, 0.4223]], "relaxed_in": "r²SCAN+rVV10", "starting_structure": "a measured one from the Crystallography Open Database"}, "values": {"band_gap_eV": 3.98, "gap_type": "indirect", "valence_top_at": "zone-boundary point k = (0.5, 0.5, 0.5)", "conduction_bottom_at": "near k = (0, 0.11, 0.33)", "least_direct_gap_eV": 4.24, "least_direct_gap_at": "zone-boundary point k = (0, 0.5, 0.5)", "band_gap_with_spin_orbit_eV": 3.98}, "ground_state": {"method": "r²SCAN+rVV10", "program": "dft", "energy_above_hull_meV_per_atom": 232, "band_gap_eV": 3.21, "magnetic_order": "none"}, "notes_on_the_results": {"notes": ["Spin–orbit coupling doesn't change the gap in r²SCAN on this structure, and so is taken not to change HSE06's.", "The remaining notes are on the crystal's structure and ground state.", "Its volume ends 7% smaller than in the measured structure from which it began. The calculation leaves out thermal and zero-point expansion."]}, "run_times": {"this_property": ["HSE06 single point with band energies (68 atoms, 10 k-points, bands at 8 k-points): 64 s on 16 vCPUs (Intel Xeon).", "r²SCAN single point, 2 runs (68 atoms): 13 s (20 k-points) and 29 s (56 k-points) on 16 vCPUs (Intel Xeon).", "r²SCAN single point with band energies, 3 runs (68 atoms, 20 k-points): from 15 s (bands at 58 k-points) to 50 s (bands at 69 k-points) on 16 vCPUs, summing to 85 s.", "r²SCAN+SOC single point with band energies (68 atoms, 20 k-points, with a search for the band edges over many further k-points): 27 s on 16 vCPUs (AMD EPYC).", "Together these used 58 vCPU-minutes.", "Of these, the runs added for a study of the band edges with spin–orbit coupling (methods run: r²SCAN, r²SCAN+SOC) used 41 vCPU-minutes.", "A calculation may also rest on runs that weren't added for it."]}}